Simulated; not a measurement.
{"formula": "NaRu2O4", "space_group": "Pnma", "property": "Mössbauer parameters", "of": {"nucleus": "99Ru"}, "method": {"name": "r²SCAN", "program": "dft", "known_error": "In our tests its isomer shifts missed 11 measured ones by 0.06 mm/s on average, of a range of 1.9."}, "notes": ["The parameters are for atoms at rest. Velocities are for the γ ray of 89.4 keV. The coupling is eQVzz, for the excited level's tabulated quadrupole moment Q of +231 mb (Stone, IAEA, INDC(NDS)-0833, 2021). A site's number counts its element's sites in the structure's order.", "The hyperfine field rests on the calculated magnetic order, leaves out its orbital and dipolar parts, which can be as large, and isn't given as a value. In our tests on two oxides, with parallel spins, it was 0.9 and 2.9 times the measured one.", "The isomer shift is against Ru metal, from the density at the nucleus by a straight line that is fitted to the measured shifts of 11 sites. Four of those are complex ions, which we calculated in salts of our own choice. We haven't compared this nucleus's calculated couplings with measured ones.", "The gradients are those of the magnetic state, whose order, uneven filling of the orbitals or slight distortion can give a site a gradient or an asymmetry that the structure's symmetry forbids.", "The gradient at Ru depends on how its open d shell is filled, which spin–orbit coupling, left out here, can change. In our tests on four salts of Fe with nearly degenerate d orbitals, the splittings were mostly 1.6 to 3 times too large.", "The remaining notes are on the crystal's structure and ground state.", "Without a U, r²SCAN can turn an insulating oxide or halide with moments into a metal.", "r²SCAN can give a metal moments that are too large, or that the real one lacks, and can choose the wrong order."], "caution": "The crystal's structure or ground state is in some doubt; see the notes after the results.", "values": {"sites": {"Ru1": {"isomer_shift_mm_per_s": -0.46, "quadrupole_coupling_mm_per_s": 0.76, "Vzz_1e21_V_per_m2": 9.81, "asymmetry": 0.49, "Vzz_axis": "at 75° to its shortest bond (to O)", "contact_hyperfine_field_T": null}, "Ru2": {"isomer_shift_mm_per_s": -0.46, "quadrupole_coupling_mm_per_s": 0.68, "Vzz_1e21_V_per_m2": 8.75, "asymmetry": 0.37, "Vzz_axis": "at 47° to its shortest bond (to O)", "contact_hyperfine_field_T": null}}, "mean_isomer_shift_mm_per_s": -0.46}, "structure": {"cell": {"a": 9.261, "b": 2.933, "c": 10.944}, "sites": [["Na", "4c", 0.2406, 0.25, 0.1538], ["Ru", "4c", 0.0602, 0.25, 0.3835], ["Ru", "4c", 0.0855, 0.25, 0.8949], ["O", "4c", 0.0832, 0.25, 0.5676], ["O", "4c", 0.2942, 0.25, 0.843], ["O", "4c", 0.3879, 0.25, 0.5232], ["O", "4c", 0.476, 0.25, 0.2814]], "relaxed_in": "r²SCAN", "starting_structure": "a calculated one from the Materials Project"}, "ground_state": {"method": "r²SCAN", "program": "dft", "energy_above_hull_meV_per_atom": 6, "magnetic_order": "antiferromagnetic"}, "notes_on_the_results": {"notes": ["At Ru1 the calculation gives a contact hyperfine field of size 23.9 T.", "At Ru2 the calculation gives a contact hyperfine field of size 19.1 T.", "By Löwdin's projections, Ru1's d orbitals hold 6.41 electrons, and dxy + dx²−y² − (dxz + dyz)/2 − dz² is +0.22, with z along the axis of Vzz; Ru2's d orbitals hold 6.43 electrons, and dxy + dx²−y² − (dxz + dyz)/2 − dz² is +0.21, with z along the axis of Vzz. These counts move charge from anions to cations, so they compare only between sites with like neighbours, and to about 0.03 electron. A positive imbalance makes Vzz more positive, but uneven p orbitals, which aren't counted, often outweigh it.", "The remaining notes are on the crystal's structure and ground state.", "Learned potentials relaxed some other structures of this formula and put them higher, and DFT didn't calculate them, so one may still be lower.", "The ground state leaves out spin–orbit coupling, which is strong on Ru, and can change or remove the moments, and with them the order and any gap."]}, "run_times": {"this_property": ["r²SCAN single point with electric field gradients, 2 runs (28 atoms, spin-polarised): 94 s (180 k-points) and 2.4 min (360 k-points) on 16 vCPUs (AMD EPYC).", "r²SCAN single point (28 atoms, 288 k-points, spin-polarised): 2.7 min on 16 vCPUs (AMD EPYC).", "Together these used 1.8 vCPU-hours."]}}